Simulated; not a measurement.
{"formula": "V2GeC", "space_group": "P6_3/mmc", "property": "relaxed structure and ground state", "method": {"name": "BLYP", "program": "dft", "in_general": "The crystal is relaxed with density functional theory in a plane-wave PAW code, using BLYP, a GGA functional, with spin. DFT starts from a learned potential's guess (PET-MAD or PET-OMat) where that lies near the starting structure, and from the starting structure too where the guess goes far. A few collinear magnetic orders are tried wherever a moment survives, and the relaxation keeps the starting symmetry unless such an order lowers it. All this is at 0 K, for perfectly ordered crystals, without zero-point energy, spin–orbit coupling, a Hubbard U or long-range dispersion forces."}, "values": {"volume_Å3_per_atom": 12.48, "density_g_per_cm3": 6.21, "formation_energy_eV_per_atom": -0.376, "band_gap_eV": 0.0, "magnetic_order": "none"}, "structure": {"cell": {"a": 3.069, "c": 12.239}, "sites": [["V", "4f", "1/3", "2/3", 0.5869], ["Ge", "2c", "1/3", "2/3", 0.25], ["C", "2a", 0, 0, 0]], "relaxed_in": "BLYP", "starting_structure": "a calculated one from the Materials Project", "before_relaxation": {"space_group": "P6_3/mmc", "cell": {"a": 3.005, "c": 12.024}, "sites": [["V", "4f", "1/3", "2/3", 0.5892], ["Ge", "2c", "1/3", "2/3", 0.25], ["C", "2a", 0, 0, 0]]}}, "notes_on_the_results": {"notes": ["Relaxed V₂GeC: space group P6_3/mmc, 8 atoms in the primitive cell, 12.48 Å³ per atom, 6.21 g/cm³", "Neighbours: V has 3 C at 2.07 Å, 3 Ge at 2.67 Å and 9 V (3 at 2.77 and 6 at 3.07 Å). Ge has 6 V at 2.67 Å and 6 Ge at 3.07 Å [distorted anticuboctahedron]. C has 6 V at 2.07 Å [CV₆ octahedron, angles 84 to 96°].", "Formation energy: −0.376 eV per atom, from bcc V (space group Im-3m), Ge (space group Fd-3m) and graphite (space group P6_3/mmc).", "Magnetism: no moments. No lower state came from starting with parallel or opposed spins.", "Band gap (BLYP): none, so it is a metal. The density of states at the Fermi level, averaged over about 0.1 eV, is 0.72 per eV per atom."]}, "run_times": {"this_calculation": ["BLYP single point, 11 runs: from 3 s (8 atoms, 432 k-points, light settings) to 17 s (16 atoms, 216 k-points, spin-polarised, light settings) on 4 vCPUs (AMD EPYC), summing to 67 s.", "BLYP relaxation (8 atoms, 441 k-points, 7 steps): 5 s on 4 vCPUs (AMD EPYC).", "BLYP single point with band energies (8 atoms, 676 k-points, bands at 204 k-points): 7 s on 4 vCPUs (AMD EPYC).", "Together these used 5.3 vCPU-minutes."]}}